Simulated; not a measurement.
{"formula": "C10H8ClMnN3O2", "space_group": "P-1", "property": "relaxed structure and formation energy", "method": {"name": "r²SCAN+rVV10", "program": "dft", "known_error": "On molecular and organic crystals with hydrogen in our tests, none with a Hubbard U, it put 14 formation energies 0.1 eV per atom below their measured enthalpies, and made volumes 5% too small, on average. Its competing phases and elements may have used any of our builds. Put on one zero, their energies agreed within 0.13 meV per atom in nine of ten, but about one magnetic run in fifty ended in another state."}, "notes": ["The hull is built from a list of measured and predicted phases of these elements, in the same method. Most of those were relaxed by a learned potential and then loosely by DFT, which in a few left the potential's cell as it was.", "In our tests the cohesive energies of 22 transition metals missed by 0.4 eV per atom on average, and a compound carries its elements' errors in proportion.", "The formation energy leaves out zero-point energy, which matters with so much hydrogen.", "The cohesive energy is relative to free atoms, and not to free molecules.", "An organic compound can lie far above the hull and still keep, since its bonds change only over high barriers.", "The groups are judged by their atoms' distances, and leave out bonds to metals.", "A label such as C1 counts that element's sites, in the structure's order.", "Our list of phases has no other structure of this formula, so none was compared.", "Without a U, the gap in r²SCAN+rVV10 of a compound with moments on an open d shell can be several times too narrow.", "r²SCAN+rVV10 can choose the wrong magnetic order, or give one to a crystal that really has none."], "caution": "Some of these results are doubtful; see the notes after them.", "structure": {"cell": {"a": 7.579, "b": 7.927, "c": 9.268, "alpha": 94.69, "beta": 105.12, "gamma": 99.72}, "sites": [["Mn", "2i", 0.1581, 0.0833, 0.176], ["C", "2i", 0.1128, 0.7172, 0.9602], ["C", "2i", 0.1365, 0.2859, 0.4849], ["C", "2i", 0.1641, 0.3209, 0.6391], ["C", "2i", 0.2331, 0.2029, 0.7308], ["C", "2i", 0.2439, 0.0304, 0.5103], ["C", "2i", 0.2739, 0.0556, 0.6659], ["C", "2i", 0.2763, 0.6752, 0.0771], ["C", "2i", 0.28, 0.8794, 0.4317], ["C", "2i", 0.334, 0.7277, 0.479], ["C", "2i", 0.3349, 0.6308, 0.3484], ["O", "2i", 0.0312, 0.612, 0.8479], ["O", "2i", 0.0749, 0.8691, 0.9807], ["N", "2i", 0.1753, 0.1445, 0.4206], ["N", "2i", 0.2514, 0.8742, 0.2823], ["N", "2i", 0.2832, 0.7221, 0.2333], ["H", "2i", 0.08, 0.3714, 0.4075], ["H", "2i", 0.1298, 0.4361, 0.6872], ["H", "2i", 0.2554, 0.2257, 0.8519], ["H", "2i", 0.275, 0.5375, 0.0615], ["H", "2i", 0.329, 0.9609, 0.7338], ["H", "2i", 0.3685, 0.6941, 0.592], ["H", "2i", 0.3666, 0.505, 0.3266], ["H", "2i", 0.4027, 0.744, 0.055], ["Cl", "2i", 0.42, 0.2585, 0.1398]], "relaxed_in": "r²SCAN+rVV10", "before_relaxation": {"source": "a measured one from the Crystallography Open Database", "space_group": "P-1", "cell": {"a": 7.773, "b": 8.116, "c": 9.338, "alpha": 95.86, "beta": 105.33, "gamma": 97.7}, "sites": [["Mn", "2i", 0.1601, 0.0848, 0.1716], ["C", "2i", 0.1156, 0.7244, 0.9555], ["C", "2i", 0.1397, 0.284, 0.4869], ["C", "2i", 0.1686, 0.3168, 0.6403], ["C", "2i", 0.2337, 0.201, 0.7275], ["C", "2i", 0.2421, 0.0311, 0.507], ["C", "2i", 0.2728, 0.0558, 0.661], ["C", "2i", 0.2759, 0.6783, 0.0706], ["C", "2i", 0.2779, 0.8816, 0.4264], ["C", "2i", 0.3306, 0.732, 0.4697], ["C", "2i", 0.3315, 0.6367, 0.3405], ["O", "2i", 0.035, 0.6214, 0.8465], ["O", "2i", 0.0793, 0.8728, 0.9767], ["N", "2i", 0.1768, 0.1441, 0.4195], ["N", "2i", 0.2504, 0.8767, 0.278], ["N", "2i", 0.2823, 0.7261, 0.2272], ["H", "2i", 0.0925, 0.362, 0.4279], ["H", "2i", 0.1441, 0.4161, 0.6835], ["H", "2i", 0.2517, 0.2198, 0.8307], ["H", "2i", 0.2717, 0.5578, 0.0527], ["H", "2i", 0.3188, 0.9764, 0.7187], ["H", "2i", 0.3591, 0.7033, 0.5661], ["H", "2i", 0.3608, 0.5294, 0.3324], ["H", "2i", 0.387, 0.7318, 0.0543], ["Cl", "2i", 0.4137, 0.2546, 0.141]]}}, "values": {"formation_energy_eV_per_atom": -0.292, "energy_above_hull_meV_per_atom": 225, "cohesive_energy_eV_per_atom": 5.12, "band_gap_eV": 2.12, "gap_is_direct": false, "least_direct_gap_eV": 2.15, "density_g_per_cm3": 1.85, "volume_Å3_per_atom": 10.5, "magnetic_order": "antiferromagnetic", "kind_of_order_is_decided_in_this_method": true, "net_moment_μB_per_formula_unit": 0.0, "covalent_groups_of_non_metals_per_formula_unit": {"C10H8N3O2": 1}, "dimensions_of_bonding": 0, "is_polar": false, "nearest_neighbours_Å": {"C–H": 1.08, "C–O": 1.23, "C–N": 1.34, "N–N": 1.34, "Mn–O": 2.09, "Mn–Cl": 2.34}, "neighbours": {"Mn": "2 O at 2.09 and 2.26 Å, 2 N at 2.12 and 2.24 Å and 1 Cl at 2.34 Å [distorted MnO₂N₂Cl square pyramid]", "C1": "2 O at 1.23 and 1.29 Å (123° apart) and 1 C at 1.52 Å", "C2 and C10": "1 H at 1.08 Å, 1 N at 1.34 to 1.35 Å and 1 C at 1.38 to 1.39 Å (N–C–C 108 to 123°)", "C3, C4, C6 and C9": "1 H at 1.08 to 1.09 Å and 2 C at 1.38 to 1.40 Å (C–C–C 105 to 119°)", "C5 and C8": "1 N at 1.34 to 1.35 Å and 2 C at 1.39 to 1.45 Å", "C7": "2 H at 1.09 and 1.10 Å (108° apart), 1 N at 1.45 Å and 1 C at 1.52 Å (N–C–C 116°)", "O1": "1 C at 1.23 Å", "O2": "1 C at 1.29 Å and 2 Mn at 2.09 and 2.26 Å", "N1": "2 C at 1.34 and 1.35 Å (118° apart) and 1 Mn at 2.24 Å", "N2": "1 N at 1.34 Å, 1 C at 1.34 Å (N–N–C 106°) and 1 Mn at 2.12 Å", "N3": "1 N at 1.34 Å and 2 C at 1.35 and 1.45 Å", "H1, H2, H3, H4, H5, H6, H7 and H8": "1 C at 1.08 to 1.10 Å", "Cl": "1 Mn at 2.34 Å"}, "shortest_distances_of_other_pairs_Å": {"Mn–Mn": 3.5}, "lowest_mixture_of_other_formulas": [{"formula": "C", "share_of_atoms": 0.367}, {"formula": "NH4Cl", "space_group": "P-43m", "share_of_atoms": 0.24, "formation_energy_eV_per_atom": -0.706, "structure_is_from": "the Materials Project"}, {"formula": "NH4CH2O2N", "space_group": "Ibam", "share_of_atoms": 0.147, "formation_energy_eV_per_atom": -0.731, "structure_is_from": "the Materials Project"}, {"formula": "C3H6N6", "space_group": "P2_1/c", "share_of_atoms": 0.1, "formation_energy_eV_per_atom": -0.23}, {"formula": "Mn3O4", "space_group": "I4_1/amd", "share_of_atoms": 0.093, "formation_energy_eV_per_atom": -2.125}, {"formula": "NH3", "space_group": "P2_13", "share_of_atoms": 0.053, "formation_energy_eV_per_atom": -0.365, "structure_is_from": "the Materials Project"}], "energy_above_that_mixture_meV_per_atom": 225}, "measured": ["Measured at 291 K: a = 7.773 Å, b = 8.116 Å, c = 9.338 Å, α = 95.86°, β = 105.33° and γ = 97.70° (Inorganica Chimica Acta, 2012; COD 1512435). The relaxed volume is 5.7% smaller. In the measured cell, the relaxed fractional coordinates put every atom but H within 0.10 Å of its measured place, and every H within 0.26 Å. A measured place of H is often rough, above all where it was found with X-rays, which hardly see H and put it too near the atom that it is bonded to."], "notes_on_the_results": {"notes": ["DFT reaches this structure both by itself and after a learned potential has taken the relaxation's first steps. No distortion of lower symmetry was looked for, except any that an order of spins or orbitals brings, so the crystal may be unstable against one.", "Some of its opposed spins lie within one molecule or ion, so they may only be paired there, with no long-range order.", "Its volume ends 6% smaller than in the measured structure from which it began. The calculation leaves out thermal and zero-point expansion.", "Through its 2 O, 2 N and 1 Cl, Mn shares an edge with 1 Mn. That count leaves out C.", "The strongest bonds, judged by their lengths, form separate Mn₂C₂₀O₄N₆H₁₆Cl₂ groups, and the shortest contact between those is O–H at 2.31 Å. Between atoms other than H it is C–O at 3.11 Å.", "The formation energy is relative to antiferromagnetic δ-Mn (lower in r²SCAN+rVV10 than its usual form), graphite, O₂ molecules, N₂ molecules, H₂ molecules and Cl₂ molecules.", "The band gap is indirect, from the zone-boundary point k = (0.5, 0, −0.5) to Γ. The least direct gap lies at Γ. Here k is in the reciprocal axes of the conventional cell."]}, "run_times": {"relaxation_and_ground_state": ["The learned potential PET-OMat, first guess at the structure, which DFT may not use (50 atoms): 30 s on 4 vCPUs (AMD EPYC).", "r²SCAN+rVV10 single point, 24 runs (spin-polarised): from 8 s (100 atoms, 9 k-points, light settings) to 31 s (50 atoms, 18 k-points) on 16 vCPUs, summing to 6.9 min.", "r²SCAN+rVV10 relaxation, 5 runs (50 atoms, spin-polarised): from 17 s (18 k-points, 2 steps) to 2.3 min (80 k-points, 9 steps) on 16 vCPUs, summing to 5.5 min.", "r²SCAN+rVV10 single point with band energies, 2 runs (50 atoms, 80 k-points, spin-polarised): 1.9 min (bands at 31 k-points) and 2.2 min (bands at 107 k-points) on 16 vCPUs.", "Together these used 4.4 vCPU-hours."]}}